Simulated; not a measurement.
{"formula": "AgGaS2", "space_group": "I-42d", "property": "the elastic constants, and the bulk, shear and Young's moduli", "method": {"name": "small strains, starting from the crystal as relaxed in optB88-vdW", "program": "VASP 6.6.1", "run_in": "optB88-vdW", "as_run": ["VASP strained the relaxed crystal, in optB88-vdW."], "in_general": "The cell is strained slightly along each independent direction, its atoms are relaxed, and the elastic constants are read from the stresses, in the ground state's own method and magnetic order. The moduli are Hill's means for a dense polycrystal at 0 K. They say how a perfect crystal gives at first, and nothing of when it yields or breaks. Our DFT code, VASP or ABINIT gives the forces and stresses, and our own scripts fit the constants to them. Outside our DFT code they also relax the atoms, and they correct VASP's stress for its cutoff."}, "notes": ["VASP strained the relaxed crystal, in optB88-vdW."], "values": {"bulk_modulus_in_GPa": 63, "shear_modulus_in_GPa": 18, "Young's_modulus_in_GPa": 49}, "structure": {"cell": {"a": 5.789, "c": 10.51}, "sites": [["Ag", "4a", 0, 0, 0], ["Ga", "4b", 0, 0, 0.5], ["S", "8d", 0.2862, 0.25, 0.125]], "relaxed_in": "optB88-vdW", "starting_structure": "a measured one from the Crystallography Open Database"}, "notes_on_the_results": {"notes": ["Elastic constants in GPa (atoms relaxed under strains of about 1%, x along a and y in the plane of a and b): C₁₁ = 82.8, C₁₂ = 56.2, C₁₃ = 54.7, C₃₃ = 72.6, C₄₄ = 20.6, C₆₆ = 30.5.", "A polycrystal, by Hill's mean: bulk modulus 63.0 GPa, shear modulus 18.0 GPa, Young's modulus 49.4 GPa, Poisson's ratio 0.37."]}, "run_times": {"this_calculation": ["The learned potential PET-OMat, finite-difference Hessian to precondition DFT's relaxation, 5 runs (8 atoms): 9 s each on 4 vCPUs (AMD EPYC), summing to 45 s.", "VASP, optB88-vdW relaxation in a fixed cell for the elastic constants, 5 runs (8 atoms, 288 k-points): from 99 s (2 steps) to 7.0 min (4 steps) on 16 vCPUs (AMD EPYC), summing to 25 min.", "VASP, optB88-vdW single point for the elastic constants (8 atoms, 288 k-points): 54 s on 16 vCPUs (AMD EPYC).", "Together these used 7.1 vCPU-hours."]}}